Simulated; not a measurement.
{"formula": "PbZr3O7", "space_group": "P2_1/m", "property": "surface energy and band edges", "of": {"face": "(1 0 1)", "termination": "O, with PbZr at 1.07 Å beneath it as cut"}, "method": {"name": "r²SCAN on a slab, with HSE06 for the band edges that are marked so", "program": "dft", "known_error": "In our tests on ten faces, ionisation energies were on average 0.4 eV off in HSE06 and 0.8 in r²SCAN, and up to 1.1 and 1.7 too low (MgO), and seven faces' affinities 0.3 and 0.4 eV off on average, and up to 0.9 and 1.2; the surface energy is untested."}, "notes": ["The band edges are the crystal's own, and leave out the face's states in the gap.", "The cut isn't flat, but goes round some atoms.", "The cut breaks 10.4 Zr–O (2.14 to 2.38 Å) and 3.5 Pb–O (2.27 Å) bonds per nm², for the two new faces together.", "The slab is bare and stoichiometric. A learned potential (PET-OMat) chose its cut and starting positions, from which r²SCAN relaxed it, with its middle held. A reconstruction may have been missed.", "The remaining notes are on the crystal's structure and ground state.", "The gap in r²SCAN is typically 20 to 30% too narrow, by our tests.", "With spin–orbit coupling a gap in r²SCAN is usually too narrow, so it needn't be nearer the real one than the gap without."], "values": {"surface_energy_J_per_m2": 0.87, "ionisation_energy_eV": 5.74, "electron_affinity_eV": 2.21, "ionisation_energy_hse06_eV": 6.19, "electron_affinity_hse06_eV": 1.94, "gap_at_face_eV": 3.17, "empty_surface_states_below_conduction_bottom_eV": 0.37, "tensile_surface_stress_averaged_over_directions_N_per_m": 2.0, "outer_atoms_move_out_from_slab_middle_A": {"O": -0.02}}, "structure": {"cell": {"a": 7.059, "b": 4.005, "c": 11.647, "beta": 97.64}, "sites": [["Pb", "2e", 0.0164, 0.25, 0.3705], ["Zr", "2e", 0.3125, 0.25, 0.9318], ["Zr", "2e", 0.4498, 0.25, 0.6061], ["Zr", "2e", 0.7623, 0.25, 0.8429], ["O", "2e", 0.0509, 0.25, 0.8592], ["O", "2e", 0.1561, 0.25, 0.5575], ["O", "2e", 0.2455, 0.25, 0.1087], ["O", "2e", 0.4475, 0.25, 0.7863], ["O", "2e", 0.5294, 0.25, 0.4312], ["O", "2e", 0.6391, 0.25, 0.0162], ["O", "2e", 0.7484, 0.25, 0.6712]], "relaxed_in": "r²SCAN", "starting_structure": "a guess, made by putting other elements into another crystal's structure, and relaxing or resizing it with learned potentials", "slab": {"atoms": 66, "thickness_A": 17.0, "surface_cell": {"a": 4.0, "b": 14.4, "gamma": 90.0}}}, "ground_state": {"method": "r²SCAN", "program": "dft", "energy_above_hull_meV_per_atom": 58, "magnetic_order": "none"}, "notes_on_the_results": {"notes": ["The values leave out spin–orbit coupling, which takes the crystal's gap from 3.54 to 3.24 eV, and can move both band edges."]}, "run_times": {"this_property": ["The learned potential PET-OMat, first guess at the structure, which DFT may not use (22 atoms): 8 s on 4 vCPUs (AMD EPYC).", "The learned potential PET-OMat, screening and relaxations of candidate slabs, 4 runs: from 1.7 min (at most 128 atoms, 1 face) to 8.0 min (at most 128 atoms, 13 faces) on 16 vCPUs (AMD EPYC), summing to 16 min.", "r²SCAN relaxation in a fixed cell, 6 runs (cell with vacuum): from 20 s (44 atoms, 4 k-points, 7 steps) to 51 s (66 atoms, 8 k-points, 8 steps) on 16 vCPUs (AMD EPYC), summing to 3.9 min.", "r²SCAN single point, 7 runs: from 10 s (44 atoms, 3×3×3 k-mesh) to 40 s (88 atoms, 9 k-points, cell with vacuum) on 16 vCPUs (AMD EPYC), summing to 2.6 min.", "r²SCAN single point, 5 runs: from 16 s (22 atoms, 50 k-points) to 39 s (44 atoms, 6 k-points, cell with vacuum) on 4 vCPUs (AMD EPYC), summing to 2.1 min.", "r²SCAN single point with band energies, 3 runs (cell with vacuum): from 49 s (66 atoms, 10 k-points, bands at 21 k-points) to 90 s (66 atoms, 10 k-points, bands at 26 k-points) on 16 vCPUs (AMD EPYC), summing to 3.8 min.", "r²SCAN single point with band energies, 2 runs (22 atoms, bands at 1 k-point): 12 s (18 k-points) and 13 s (30 k-points) on 4 vCPUs (AMD EPYC).", "HSE06 single point with band energies (22 atoms, 18 k-points, bands at 6 k-points): 27 s on 16 vCPUs (AMD EPYC).", "HSE06 single point, 3 runs (44 atoms, cell with vacuum): from 49 s (3 k-points) to 61 s (6 k-points) on 16 vCPUs (AMD EPYC), summing to 2.7 min.", "Together these used 7.9 vCPU-hours.", "These runs were for 3 cuts of its faces together."]}}